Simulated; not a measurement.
{"formula": "ZrPt12In3", "space_group": "P4/mmm", "property": "plasma frequency and Fermi velocity", "method": {"name": "r²SCAN", "program": "The DFT code and BoltzTraP2 26.3.1", "known_error": "In our tests on 28 metals, its plasma frequencies missed the measured ones by 13% in the median and were mostly too high, most of all in the magnets Fe and FeSn, at 1.7 and 2.6 times the measured."}, "notes": ["BoltzTraP2 interpolated the bands from 1309 irreducible k-points. The sums over the Fermi surface are at 300 K, without spin–orbit coupling. The plasma frequency is Drude's, unscreened. All electrons are taken to have one mean free path λ, which isn't calculated. Correlations that make electrons heavier are left out."], "structure": {"cell": {"a": 4.019, "c": 16.041}, "sites": [["Zr", "1a", 0, 0, 0], ["Pt", "1c", 0.5, 0.5, 0], ["Pt", "1d", 0.5, 0.5, 0.5], ["Pt", "2h", 0.5, 0.5, 0.2495], ["Pt", "4i", 0, 0.5, 0.1232], ["Pt", "4i", 0, 0.5, 0.3753], ["In", "1b", 0, 0, 0.5], ["In", "2g", 0, 0, 0.252]], "relaxed_in": "r²SCAN", "starting_structure": "a calculated one from the Alexandria database"}, "values": {"plasma_frequency_eV": 3.47, "rms_fermi_velocity_1e5_m_per_s": 3.37, "resistivity_times_mean_free_path_1e-16_ohm_m2": 15.2, "lowest_plasma_frequency_eV": 2.94, "highest_plasma_frequency_eV": 3.71, "resistivity_times_mean_free_path_along_best_axis_1e-16_ohm_m2": 13.4, "resistivity_times_mean_free_path_along_worst_axis_1e-16_ohm_m2": 21.1}, "ground_state": {"method": "r²SCAN", "program": "dft", "energy_above_hull_meV_per_atom": 0, "magnetic_order": "none"}, "notes_on_the_results": {"notes": ["The plasma frequency is 3.71 eV in the ab plane and 2.94 along c, with a root mean square of 3.47. On their own k-mesh, these sums have 0.66 states per eV and atom at the Fermi level.", "The resistivity times λ is 13.4 × 10⁻¹⁶ Ω m² in the ab plane and 21.1 along c, with a harmonic mean of 15.2."]}, "run_times": {"this_property": ["r²SCAN single point with band energies, 10 runs (16 atoms, 196 k-points): from 10 s (bands at 40 k-points) to 52 s (bands at 655 k-points) on 16 vCPUs, summing to 6.0 min.", "BoltzTraP2, band interpolation and Boltzmann transport, 5 runs (16 atoms, 12 bands): from 3 s (40 irreducible k-points) to 14 s (1,309 irreducible k-points) on 4 vCPUs (Intel Xeon), summing to 30 s.", "Together these used 97 vCPU-minutes."]}}